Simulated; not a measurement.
{"formula": "Pt13Zn3", "space_group": "Amm2", "property": "relaxed structure and formation energy", "method": {"name": "r²SCAN", "program": "our DFT code", "known_error": "On alloys and other crystals with few anions or none in our tests, it missed measured formation enthalpies by 0.05 eV per atom and volumes by 1.5% on average. Its competing phases and elements may have used any of our builds. Put on one zero, their energies agreed within 0.13 meV per atom in nine of ten, but about one magnetic run in fifty ended in another state."}, "notes": ["A learned potential took the relaxation's first steps, and DFT finished it. No distortion of lower symmetry was looked for, except any that an order of spins or orbitals brings, so the crystal may be unstable against one.", "The values with spin–orbit coupling rest on a further run, with no atom moved. All the others leave it out. In our tests on six compounds, our DFT code and VASP differed by 0.01 eV per atom on average in the coupling's effect on the formation energy.", "The hull is built from a list of measured and predicted phases of these elements, in the same method. Most of those were relaxed by a learned potential and then loosely by DFT, which in a few left the potential's cell as it was.", "In our tests the cohesive energies of 22 transition metals missed by 0.4 eV per atom on average, and a compound carries its elements' errors in proportion.", "The states at the Fermi level are averaged over about 0.1 eV.", "A label such as Pt1 counts that element's sites, in the structure's order.", "The formation energy is relative to fcc Pt and hcp Zn.", "Our list of phases has no other structure of this formula, so none was compared."], "values": {"formation_energy_eV_per_atom": -0.26, "energy_above_hull_meV_per_atom": 31, "cohesive_energy_eV_per_atom": 5.15, "band_gap_eV": 0.0, "states_at_fermi_level_per_eV_per_atom": 0.93, "unenhanced_sommerfeld_coefficient_mJ_per_K2_per_mol_of_atoms": 2.19, "density_g_per_cm3": 18.97, "volume_Å3_per_atom": 14.95, "magnetic_order": "none", "formation_energy_with_spin_orbit_eV_per_atom": -0.242, "band_gap_with_spin_orbit_eV": 0.0, "states_at_fermi_level_with_spin_orbit_per_eV_per_atom": 0.9, "dimensions_of_bonding": 3, "is_polar": true, "nearest_neighbours_Å": {"Pt–Zn": 2.66, "Pt–Pt": 2.71}, "neighbours": {"Pt1, Pt2 and Pt5": "10 Pt at 2.74 to 2.83 Å and 2 Zn at 2.71 to 2.76 Å [cuboctahedron]", "Pt3": "10 Pt at 2.71 to 2.80 Å and 2 Zn at 2.79 Å [cuboctahedron]", "Pt4": "1 Zn at 2.66 Å and 11 Pt at 2.74 to 2.83 Å [cuboctahedron]", "Pt6": "4 Zn (1 at 2.71, 2 at 2.72 and 1 at 2.80 Å) and 8 Pt at 2.71 to 2.82 Å [cuboctahedron]", "Pt7": "9 Pt at 2.72 to 2.80 Å and 3 Zn (1 at 2.73, 1 at 2.75 and 1 at 2.76 Å) [cuboctahedron]", "Zn1": "10 Pt at 2.66 to 2.80 Å and 2 Zn at 2.91 Å [cuboctahedron]", "Zn2": "11 Pt at 2.71 to 2.79 Å and 1 Zn at 2.91 Å [cuboctahedron]"}, "lowest_mixture_of_other_formulas": [{"formula": "Pt5Zn", "space_group": "Cmmm", "share_of_atoms": 0.75, "formation_energy_eV_per_atom": -0.267, "structure_is_from": "Alexandria"}, {"formula": "Pt3Zn", "space_group": "Pm-3m", "share_of_atoms": 0.25, "formation_energy_eV_per_atom": -0.364, "structure_is_from": "the Materials Project"}], "energy_above_that_mixture_meV_per_atom": 31}, "structure": {"cell": {"a": 7.874, "b": 7.76, "c": 7.829}, "sites": [["Pt", "2a", 0, 0, 0], ["Pt", "2a", 0, 0, 0.4976], ["Pt", "2b", 0.5, 0, 0.5004], ["Pt", "4c", 0.2557, 0, 0.7514], ["Pt", "4d", 0, 0.2507, 0.7496], ["Pt", "4e", 0.5, 0.2349, 0.2435], ["Pt", "8f", 0.2535, 0.2471, 0.0006], ["Zn", "2b", 0.5, 0, 0.9868], ["Zn", "4c", 0.2437, 0, 0.2539]], "relaxed_in": "r²SCAN", "before_relaxation": {"source": "a calculated one from the Alexandria database", "space_group": "Amm2", "cell": {"a": 7.86, "b": 7.878, "c": 7.93}, "sites": [["Pt", "2a", 0, 0, 0], ["Pt", "2a", 0, 0, 0.4981], ["Pt", "2b", 0.5, 0, 0.4989], ["Pt", "4c", 0.2558, 0, 0.7523], ["Pt", "4d", 0, 0.2496, 0.7499], ["Pt", "4e", 0.5, 0.237, 0.2435], ["Pt", "8f", 0.2527, 0.2482, 0.0005], ["Zn", "2b", 0.5, 0, 0.9888], ["Zn", "4c", 0.2433, 0, 0.2528]]}}, "notes_on_the_results": {"notes": ["The relaxed crystal is itself among the listed phases, one from Alexandria.", "No lower state came from starting with parallel or opposed spins. The first, coarse run had moments, which died in the relaxation."]}, "run_times": {"relaxation_and_ground_state": ["The learned potential PET-MAD, first guess at the structure, which DFT may not use (16 atoms): 9 s on 4 vCPUs (Intel Xeon).", "Our DFT code, r²SCAN single point, 2 runs (16 atoms): 43 s (150 k-points, light settings) and 51 s (32 k-points, spin-polarised) on 4 vCPUs (Intel Xeon).", "Our DFT code, r²SCAN single point, 13 runs (16 atoms): from 10 s to 38 s (both of those: 150 k-points, spin-polarised, light settings) on 16 vCPUs, summing to 5.2 min.", "Our DFT code, r²SCAN relaxation, 3 runs (16 atoms): from 58 s to 82 s (both of those: 150 k-points, spin-polarised, 5 steps) on 16 vCPUs (Intel Xeon), summing to 3.5 min.", "Our DFT code, r²SCAN single point with band energies (16 atoms, 192 k-points, bands at 154 k-points): 36 s on 16 vCPUs (Intel Xeon).", "Our DFT code, r²SCAN single point with density of states (16 atoms, 72 k-points, 576-point k-mesh for the density of states): 12 s on 16 vCPUs (AMD EPYC).", "Our DFT code, r²SCAN+SOC single point with density of states (16 atoms, 72 k-points, 576-point k-mesh for the density of states): 49 s on 16 vCPUs (AMD EPYC).", "Together these used 2.8 vCPU-hours."]}}